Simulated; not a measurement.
{"formula": "Y4RhTeSe2", "space_group": "P2/m", "property": "electric field gradients and quadrupole couplings", "method": {"name": "r²SCAN+rVV10", "program": "dft", "known_error": "In our tests on 74 crystals, 83 quadrupole couplings of various elements lay typically 10% from the measured ones, and within 25% four times in five, though small ones can be far off."}, "notes": ["The gradients are for atoms at rest. Vzz is the tensor's principal value of largest size. A site's number counts its element's sites in the structure's order.", "Spin–orbit coupling is left out, which can move the gradients at and beside Te. In our tests it moved some heavy elements' by next to nothing, and Bi's in Bi₂Se₃ by over half."], "caution": "Some of these results are doubtful; see the notes after them.", "values": {"sites": {"Y1": {"Vzz_1e21_V_per_m2": -2.02, "asymmetry": 0.3}, "Y2": {"Vzz_1e21_V_per_m2": -1.03, "asymmetry": 0.3}, "Rh": {"Vzz_1e21_V_per_m2": -7.43, "asymmetry": 0.32, "Vzz_axis": "at 73° to its shortest bond (to Y)"}, "Te": {"Vzz_1e21_V_per_m2": 3.6, "asymmetry": 0.21}, "Se1": {"Vzz_1e21_V_per_m2": -2.56, "asymmetry": 0.22}, "Se2": {"Vzz_1e21_V_per_m2": 3.63, "asymmetry": 0.58}}}, "structure": {"cell": {"a": 7.233, "b": 4.069, "c": 7.276, "beta": 108.86}, "sites": [["Y", "2m", 0.2539, 0, 0.7745], ["Y", "2n", 0.2308, 0.5, 0.218], ["Rh", "1a", 0, 0, 0], ["Te", "1f", 0, 0.5, 0.5], ["Se", "1e", 0.5, 0.5, 0], ["Se", "1g", 0.5, 0, 0.5]], "relaxed_in": "r²SCAN+rVV10", "starting_structure": "a calculated one from the Alexandria database"}, "ground_state": {"method": "r²SCAN+rVV10", "program": "dft", "energy_above_hull_meV_per_atom": 83, "magnetic_order": "none"}, "notes_on_the_results": {"notes": ["By Löwdin's projections, Rh's d orbitals hold 8.49 electrons, and dxy + dx²−y² − (dxz + dyz)/2 − dz² is +0.06, with z along the axis of Vzz. These counts move charge from anions to cations, so they compare only between sites with like neighbours, and to about 0.03 electron. A positive imbalance makes Vzz more positive, but uneven p orbitals, which aren't counted, often outweigh it.", "At Y1, Y2, Te, Se1 and Se2, a coarser mesh of k-points may change the gradient by up to a quarter, or by 0.04 × 10²¹ V/m² where it is small."]}, "run_times": {"this_property": ["r²SCAN+rVV10 single point with electric field gradients, 2 runs (8 atoms): 15 s (972 k-points) and 38 s (1,936 k-points) on 16 vCPUs (AMD EPYC).", "r²SCAN+rVV10 single point (8 atoms, 420 k-points): 19 s on 16 vCPUs (AMD EPYC).", "Together these used 19 vCPU-minutes."]}}